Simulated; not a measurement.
{"material": "amorphous Ge₃₃Te₄₉S₁₈", "nominal_atomic_percent": {"Ge": 33.0, "S": 18.0, "Te": 49.0}, "how_its_cells_were_made": "A learned potential (a NEP) cooled 6 melts of about 100 atoms (starting temperature 1200 K) at 0.7 K/ps, under 0.3 GPa, and another, PET-MAD, annealed them. VASP, in r²SCAN+rVV10 without spin, then relaxed each glass's atoms and volume at 0 K. The melts were cooled under a load, which was chosen to bring six trial glasses near their measured densities. So fast a quench leaves more disorder than a real glass has, and the composition may really crystallise or unmix.", "cells": 6, "density": {"method": "The volume that VASP's r²SCAN+rVV10 gave after the learned potential's quench.", "known_error": "It was about 4% under the measured density in 32 chalcogenide glasses and films.", "g_per_cm3": 4.78}, "thermal_conductivity": {"method": "Calculated by the harmonic theory of Allen and Feldman, in r²SCAN+rVV10 without spin, by our plane-wave PAW DFT code. That relaxed each cell's atoms again at its volume, to 0.003 eV/Å, and found its force constants by perturbation theory, at 300 eV and Γ. They were interpolated to 4×4×4 wavevectors, with the long-ranged forces of the Born charges. Those forces are left out in cells 1, 3, 4, 5 and 6, and the levels there are smeared by 0.05 eV. A mode's diffusivity sums its couplings to the others by the heat flux, and we gave that sum's delta function a Gaussian's standard deviation of 0.37 to 0.38 meV, which is four spacings of the lower half of the modes. The modes have Bose–Einstein statistics, and the structure is frozen at every temperature. Anharmonicity, the long free paths of sound waves, any electrons' heat and a film's interfaces are left out.", "known_error": "It usually reads low, and it failed its check on changes. For about 35 chalcogenide glasses and films at room temperature, it gave a median of about 0.75 of the measured value, and 0.6 to 1.15 for eight in ten. Most bulk selenides read about 0.7, as did Ge₂Sb₂Te₅, the best-measured film, while one laboratory's films and two Te-rich glasses mostly read high. It followed the changes among bulk Ge–Ga–Se glasses, but among like tellurides it did worse than assuming none. Other temperatures are unchecked, and many such glasses soften or crystallise below 600 K.", "numerical_tests": "In tests on about ten chalcogenide cells, another k-point moved the value at 300 K by up to 4%, and the recommended 500 eV by about 1% at most. Leaving out the Born charges' forces lowered it by 2 to 6%. VASP's force constants, with our own sum, gave 7% more in one cell. Twice the atoms moved GeSe₂'s by −1 ± 3%.", "cautions": ["Some of these results are doubtful; see the notes after them."], "at_300_k_w_per_m_k": 0.132, "its_standard_error_over_the_cells": 0.002, "by_cell_at_300_k_w_per_m_k": {"1": 0.131, "2": 0.136, "3": 0.138, "4": 0.136, "5": 0.129, "6": 0.125}, "thermal_diffusivity_at_300_k_mm2_per_s": 0.108, "by_temperature_w_per_m_k": {"100 K": 0.123, "150 K": 0.128, "200 K": 0.131, "250 K": 0.132, "300 K": 0.132, "400 K": 0.133, "500 K": 0.133, "600 K": 0.134}, "notes_on_the_results": {"cautions": ["In cell 3, some interpolated modes away from Γ are imaginary, and are left out.", "In cell 3, halving or doubling the Gaussian changes the value at 300 K by 11%.", "In cell 3, halving or doubling the Gaussian changes the value at 100 K by 13%.", "Cell 4: Its response to a field was very uneven, or off by over 10% by the program's estimate, so it was run again without the field."]}}, "minimum_thermal_conductivity": {"method": "Cahill and Pohl's formula, for comparison, with the speeds of sound from Voigt's averages of VASP's r²SCAN+rVV10 elastic constants. For those a learned potential proposed how the ions follow a strain.", "known_error": "It reads high. For about 35 chalcogenides, the value at 300 K was a median 1.3 times the measured one, and 1.1 to 2.1 for eight in ten. Such cells' Young's moduli average about 14% under the measured ones, so the speeds are probably a little low.", "longitudinal_and_transverse_speeds_km_per_s": [2.39, 1.31], "at_300_k_w_per_m_k": 0.27, "at_high_temperature_w_per_m_k": 0.28}, "thermodynamics": {"method": "Our harmonic sums over the same r²SCAN+rVV10 modes of our DFT code, at constant volume.", "known_error": "They weren't checked against measurements. They leave out anharmonicity, expansion, the glass transition and the configurational entropy.", "heat_capacity_j_per_g_k": {"100 K": 0.192, "150 K": 0.225, "200 K": 0.242, "250 K": 0.251, "300 K": 0.256, "400 K": 0.262, "500 K": 0.265, "600 K": 0.267}, "vibrational_entropy_at_300_k_j_per_k_and_mole_of_atoms": 42.5, "zero_point_energy_mev_per_atom": 26.1}, "vibrations": {"method": "Our sums over the same harmonic r²SCAN+rVV10 modes and Allen–Feldman diffusivities of our DFT code, with the cells pooled. A participation ratio is 1 where all atoms share a mode's energy equally.", "known_error": "They weren't checked against measurements. In four cells of various glasses, VASP's wavenumbers agreed within about 5 cm⁻¹ (root mean square). So small a cell describes the lowest band poorly, and overstates a localised mode's participation ratio.", "columns": ["per cent of the modes", "their mean diffusivity in mm²/s", "per cent of the conductivity at 300 K", "their mean participation ratio at Γ", "per cent of the infrared intensity at Γ, by the Born charges of cell 2"], "by_wavenumber_per_cm": {"0 to 50": [17.8, 0.291, 50.3, 0.37, 2.7], "50 to 100": [28.1, 0.137, 37.0, 0.39, 7.6], "100 to 150": [15.9, 0.051, 7.6, 0.22, 17.7], "150 to 200": [12.9, 0.022, 2.6, 0.13, 9.6], "200 to 250": [12.1, 0.018, 1.9, 0.08, 17.6], "250 to 300": [2.7, 0.003, 0.1, 0.04, 8.1], "300 to 350": [4.6, 0.006, 0.2, 0.04, 15.2], "350 to 400": [5.3, 0.007, 0.3, 0.05, 18.0], "400 to 450": [0.6, 0.001, 0.0, 0.03, 3.6]}}, "run_times": ["r²SCAN+rVV10 relaxation, perturbation theory and Allen–Feldman sums in our DFT code, 5 runs (100 atoms): 871 to 943 s each on 16 vCPUs (AMD EPYC).", "r²SCAN+rVV10 relaxation, perturbation theory with a field and Allen–Feldman sums in our DFT code, 2 runs (100 atoms): 891 to 1,058 s each on 16 vCPUs (AMD EPYC)."]}